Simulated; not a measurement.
{"step": "NH3* + O* → NH2* + OH*", "covered_by": "O*, 8 in the cell, or 7.8 a nm²", "face": "Ir(111)", "about": "Part of a network of reactions for the thermal atomic layer deposition of Ir on itself. The slab was cut from the crystal at rev-vdW-DF2's lattice (a = 3.859 Å), and is 11.1 Å thick, with its lowest 67% of atoms held. In rev-vdW-DF2's tests of this slab with Cl, CO and an adatom, a finer k-mesh than the energies' moved an energy of adsorption by up to 0.02 eV (1.0%), a wider cell (where the site was the same) by 0.05 eV (2.3%), and more held layers by 0.06 eV (2.9%), where the percentages are of those energies' mean size.", "method": "Plane-wave PAW DFT in our DFT code. rev-vdW-DF2 made the structures and vibrations, from starts that learned potentials proposed, and r²SCAN+rVV10, optB88-vdW and RPBE are single points on those structures. optB88-vdW is close kin to rev-vdW-DF2, so their agreement shows little. RPBE has no dispersion, so it binds large fragments too weakly, to the slab and to each other. A star marks what is adsorbed. Energies are electronic, with no zero-point energy unless they say so. PET-MAD ran with D3 dispersion. The slab is Ir96, with its lowest 64 atoms held, in a cell of 1.03 nm² by 27.5 Å, with a dipole correction. Its k-mesh is 2×2 shifted for structures and 3×3 shifted for energies, which are extrapolated from a Gaussian smearing of 0.2 eV. Each energy had a search for lower electronic states. rev-vdW-DF2's also tested for a magnet, and the other methods have spin only where it found one. In a bond or a structure the slab's atoms are marked (s) and the layer's (l), and z is from the slab's highest atom under the layer alone. Atoms count as bonded within 1.22 times the sum of their covalent radii plus 0.1 Å, and hollows of different stacking aren't told apart. Wavenumbers are with the slab held still, so by the reduced mass the stretch of a bond to one of its atoms is too low, by up to about half where that atom is much the lighter. The layer is held still too, so the stretch of a heavy atom's bond to one of its light atoms can be several times too low. The layer's copies are spectators, and whatever the equation names is added to them. Every structure has that same count, which stay whole on the slab but are arranged anew, and its energy is taken against the layer alone, as its own search arranged it, which needn't be the lowest way. What is added can squeeze the spectators into the rest of a small cell, which can cost more than on a wide face at this coverage. Only a metal atom that is added, bare or in a complex, may bond to spectators, and not if one of its ligands is their like. Any other bond to one counts as another species, and so as another step. Whether such a layer would form, or last at a process's temperature, isn't tested here. Each reactant and product is at its lowest found, in a cell of its own with the whole layer.", "the_layer_alone_in_rev-vdW-DF2": {"copies_by_their_bonds": {"O to 3 Ir": 8}}, "search": "The learned potential PET-MAD began 18 scans and 40 guesses with the bonds half made, tried tops in 64 further arrangements of the spectators, and refined the lowest. DFT tried 2 of its lowest paths, and a lower one may exist. Moves between sites, of the spectators too, are taken to be faster than the step.", "known_errors": ["Against 15 barriers of small molecules on Ru, Rh, Ir and NiAl, derived from measurements (three are those of functionals that match molecular beams, one of them RPBE), the mean absolute error was 0.41 eV (46% of the mean size) in rev-vdW-DF2, 0.50 (55%) in r²SCAN+rVV10, 0.35 (39%) in optB88-vdW and 0.16 (18%) in RPBE. On average rev-vdW-DF2 put the 7 from the gas 0.56 eV (77%) too low, the 5 splittings on the surface 0.29 eV (31%) too low and the 3 recombinations 0.28 eV (22%) too high. In rev-vdW-DF2, 29 differences between them of over 0.2 eV (0.87 on average) were 58% off, and 86% had the right sign. So rev-vdW-DF2 missed our pass mark (0.2 eV and 25%, with differences under 50% off and 85% right in sign). RPBE met it. Trends between faces are barely tested. No measured case had a halogen, a precursor or a large ligand, or was on Mo or a silicide.", "That check is of clean faces. Among spectators only two values were checked, water's binding among O on Ru and CO's barrier to burning among O on Rh (with 0.44 of a layer, against the measured 0.5), and the mean absolute error was 0.18 eV (20% of the mean size) in rev-vdW-DF2, 0.33 (37%) in r²SCAN+rVV10, 0.18 (21%) in optB88-vdW and 0.27 (30%) in RPBE. These are too few for a pass.", "A lower arrangement may exist. A fragment that is no step's reactant has seldom had such a start.", "Of 161 random states and tops on covered faces, a search twice as long from another seed found one lower by over 0.1 eV for 29 (18%), by 1.12 eV at most, and only a higher one for 25. It found one for 1 of the 2 that had none.", "In 14 random cases with no spin in the narrower cells, VASP's r²SCAN+rVV10 gave the saddles' heights over their two ends within 0.008 eV of this program's on average (1.0% of their mean size), and 0.04 eV at worst."], "outcome": "The top is a saddle that was converged on DFT's forces, with a negative curvature along its mode. DFT relaxations from its two sides gave the structures before and after it. Those could stop at 0.05 eV/Å, so either may be a shelf and no true minimum.", "top_above_the_reactants_eV": {"covered": {"rev-vdW-DF2": 0.71, "r²SCAN+rVV10": 0.89, "optB88-vdW": 0.71, "RPBE": 0.61, "range": "0.28 eV, 38% of their mean size (0.18 eV without RPBE)"}, "clean": {"rev-vdW-DF2": 1.03, "r²SCAN+rVV10": 1.13, "optB88-vdW": 1.02, "RPBE": 0.96}}, "top_above_the_products_eV": {"covered": {"rev-vdW-DF2": -0.04, "r²SCAN+rVV10": 0.04, "optB88-vdW": -0.05, "RPBE": -0.07, "range": "0.11 eV, of values near zero (0.09 eV without RPBE)"}, "clean": {"rev-vdW-DF2": 0.47, "r²SCAN+rVV10": 0.59, "optB88-vdW": 0.43, "RPBE": 0.32}}, "reaction_energy_eV": {"covered": {"rev-vdW-DF2": 0.75, "r²SCAN+rVV10": 0.85, "optB88-vdW": 0.77, "RPBE": 0.68, "range": "0.17 eV, 22% of their mean size (0.10 eV without RPBE)", "signs": "agree"}, "clean": {"rev-vdW-DF2": 0.56, "r²SCAN+rVV10": 0.54, "optB88-vdW": 0.59, "RPBE": 0.64}}, "rise_of_the_top_from_the_clean_face_eV": {"rev-vdW-DF2": 0.77, "r²SCAN+rVV10": 0.77, "optB88-vdW": 0.82, "RPBE": 0.87, "range": "0.10 eV, 12% of their mean size (0.05 eV without RPBE)", "signs": "agree"}, "rates": {"about": "By transition-state theory, at kT/h over the highest in free energy of the top and the two sides, with no tunnelling, diffusion or count of equivalent paths. Where two fragments meet, a constant is per site, and is to be multiplied by both coverages. The adsorbate's atoms vibrate harmonically on a rigid slab, with imaginary modes and those under 50 cm⁻¹ raised to that, which understates the entropy of what is loosely bound. They leave out the layer's own vibrations and the entropy of its arrangements.", "°C": [200, 300, 400], "forward": {"rev-vdW-DF2_zero_point_change_to_the_top_eV": -0.17, "rev-vdW-DF2_prefactor_over_the_top_at_300_°C_per_s": "5.9e+12", "log10_rate_constant_per_s": {"rev-vdW-DF2": [5.7, 7.1, 8.1], "r²SCAN+rVV10": [4.6, 6.2, 7.3], "optB88-vdW": [5.6, 7.0, 8.0], "RPBE": [6.5, 7.8, 8.7], "range": [1.9, 1.6, 1.4], "range_without_RPBE": [1.1, 0.9, 0.8]}}, "backward": {"rev-vdW-DF2_zero_point_change_to_the_top_eV": -0.11, "rev-vdW-DF2_prefactor_over_the_top_at_300_°C_per_s": "4.1e+12", "log10_rate_constant_per_s": {"rev-vdW-DF2": [13.0, 13.1, 13.1], "r²SCAN+rVV10": [13.0, 13.1, 13.1], "optB88-vdW": [13.0, 13.1, 13.1], "RPBE": [13.0, 13.1, 13.1], "range": [0.0, 0.0, 0.0], "range_without_RPBE": [0.0, 0.0, 0.0]}}}, "in_rev-vdW-DF2": {"apart": {"NH3*": "N to 1 Ir", "O*": "O to 3 Ir", "NH2*": "N to 2 Ir", "OH*": "O to 1 Ir"}, "along_the_path": {"before": {"eV_against_the_top_on_the_structures_mesh": -0.26, "parting_N1–H4_Å": 1.05, "forming_H4–O5_Å": 1.76, "bonded": "N to 1 Ir; O to 1 Ir"}, "top": {"eV_against_the_top_on_the_structures_mesh": 0.0, "parting_N1–H4_Å": 1.39, "forming_H4–O5_Å": 1.14, "bonded": "N to 1 Ir; O to 1 Ir"}, "after": {"eV_against_the_top_on_the_structures_mesh": -0.02, "parting_N1–H4_Å": 1.62, "forming_H4–O5_Å": 1.04, "bonded": "N to 1 Ir; O to 1 Ir"}}, "at_the_top": {"bonds_to_the_slab_Å": {"N1–Ir(s)": [2.06], "O5–Ir(s)": [1.89]}, "own_bonds_Å": {"N1–H2": 1.03, "N1–H3": 1.03, "H4–O5": 1.14}, "bader_charge_e": -0.52, "bader_charges_e": {"N1": -0.99, "H2": 0.38, "H3": 0.38, "H4": 0.55, "O5": -0.84}, "work_function_eV": {"the_layer_alone": 6.22, "with_it": 6.01}, "wavenumbers_cm-1": "633i 144 165 214 398 488 634 824 845 849 1236 1424 1507 3336 3426", "to_the_nearest_spectators_Å": ["H2–O(l) 2.60", "H3–O(l) 2.82", "O5–O(l) 3.16"], "structure_Å": "N1 0.00 0.00 2.03; H2 0.40 -0.85 2.44; H3 0.45 0.81 2.48; H4 -1.38 0.02 2.12; O5 -2.49 0.04 1.85; Ir(s) 0.16 0.03 -0.03; Ir(s) -2.55 0.02 -0.04; O(l) 0.15 -3.16 1.27; O(l) 2.87 1.59 1.27; O(l) -2.62 -3.06 1.25"}}, "notes": ["Where a top lies below the reactants or the products, the barrier is only the rise to the higher of those."], "run_times": ["a search for a fragment's layers with the learned potential PET-MAD (114 atoms): 1,346 s on 16 vCPUs (AMD EPYC).", "anneals by molecular dynamics, and relaxations with a learned potential, and not DFT (104 atoms): 141 s on one shared H100.", "relaxations with a learned potential, and not DFT (104 atoms): 1 s on one shared H100.", "rev-vdW-DF2 relaxation of a slab in our DFT code, 4 runs (104 atoms): 69 to 109 s each on 16 vCPUs (AMD EPYC).", "rev-vdW-DF2 single point on a slab in our DFT code, with a search for lower electronic states, 3 runs (104 to 109 atoms): 40 to 1,279 s each on 16 vCPUs (AMD EPYC, Intel Xeon).", "a search for a fragment's poses with the learned potential PET-MAD (100 atoms): 77 s on 16 vCPUs (AMD EPYC).", "a search for a step's saddles with the learned potential PET-MAD, 2 runs (101 to 109 atoms): 1,112 to 1,611 s each on 16 vCPUs (AMD EPYC, Intel Xeon).", "a search for a fragment's poses among spectators with the learned potential PET-MAD (108 atoms): 208 s on 16 vCPUs (AMD EPYC).", "rev-vdW-DF2 search for a saddle and its ends in our DFT code, with the learned potential PET-MAD choosing the steps (109 atoms): 1,498 s on 16 vCPUs (Intel Xeon).", "r²SCAN+rVV10 single point on a slab in our DFT code, with a search for lower electronic states, 2 runs (104 to 109 atoms): 213 to 965 s each on 16 vCPUs (AMD EPYC, Intel Xeon).", "optB88-vdW single point on a slab in our DFT code, with a search for lower electronic states, 2 runs (104 to 109 atoms): 60 to 111 s each on 16 vCPUs (AMD EPYC, Intel Xeon).", "RPBE single point on a slab in our DFT code, with a search for lower electronic states, 2 runs (104 to 109 atoms): 47 to 63 s each on 16 vCPUs (AMD EPYC).", "rev-vdW-DF2 force constants of an adsorbate by finite differences in our DFT code (109 atoms): 677 s on 16 vCPUs (AMD EPYC)."]}